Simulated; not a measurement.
{"formula": "AgCuF3", "space_group": "C2/c", "property": "altermagnetism and spin splitting", "method": {"name": "r²SCAN+U (U = 3 eV on Cu)", "program": "dft", "known_error": "Its classing of a given order agreed with a second analysis for all 137 antiferromagnets in our tests, so it is as sure as the calculated order and structure."}, "notes": ["In the calculated order, spins are opposed in all of the Cu–Cu pairs at 3.77 Å and in none at 4.05 Å. The real crystal's pattern can be another.", "The remaining notes are on the crystal's structure and ground state.", "In our tests on five chlorides and bromides, the gap in r²SCAN with a U was up to 1.5 eV too narrow. We have tested no fluoride, whose gap may be several eV too narrow.", "r²SCAN+U can choose the wrong magnetic order, or give one to a crystal that really has none.", "Where Cu is beyond divalent, the gap and the moments can be false: r²SCAN with a U gave both to LaCuO₃, whose films are paramagnetic metals (Wang et al., arXiv:2504.07369, 2025).", "With a U, an order of the d orbitals can distort a crystal far more than it really does."], "structure": {"cell": {"a": 9.427, "b": 5.764, "c": 5.698, "beta": 126.79}, "sites": [["Ag", "4e", 0, 0.2437, 0.25], ["Cu", "4c", 0.25, 0.25, 0], ["F", "4e", 0, 0.6538, 0.25], ["F", "8f", 0.1991, 0.0227, 0.1784]], "relaxed_in": "r²SCAN+U (U = 3 eV on Cu)", "starting_structure": "a calculated one from the Alexandria database"}, "values": {"is_altermagnet": false, "largest_spin_moment_within_a_sphere_μB": 0.79, "best_other_order_less_best_altermagnet_meV_per_magnetic_atom": -5.7}, "ground_state": {"method": "r²SCAN+U", "program": "dft", "energy_above_hull_meV_per_atom": 1, "magnetic_order": "antiferromagnetic"}, "notes_on_the_results": {"notes": ["It isn't an altermagnet, since a translation takes one spin's atoms to the other's, which makes the two spins' bands the same at every k-point. Of the orders that were searched, the best altermagnet lies 5.7 meV per Cu higher. That compares the best order of each sort on the structure and k-points of the search's rougher runs, and so leaves out what each gains by relaxing.", "The remaining notes are on the crystal's structure and ground state.", "The crystal's relaxation began in space group Imma with 10 atoms in the primitive cell, and didn't keep that symmetry."]}}